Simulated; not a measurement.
{"formula": "Co3Ir2", "space_group": "C2/m", "property": "orbital make-up of the electronic states", "method": {"name": "r²SCAN, with Löwdin's projections of the states", "program": "our DFT code", "known_error": "In our tests on 61 crystals, our DFT code and VASP agreed within 0.05 eV on a centre and 1 point on a share nine times in ten, but another choice of orbitals often changes a share by 10 to 60% of itself, and typically moves a centre by 0.1 eV, or by 0.3 for an early metal's d and 0.7 for a metal's p."}, "notes": ["Our DFT code projects the states on free atoms' orbitals, made orthogonal by Löwdin's method, and our own script averages over energy, so counts and shares are approximate.", "A shell's centre is the mean energy of the middle 80% of its filled states, over all its element's atoms, and its marks are the means around their 10% and 90% points. Its count includes its share of the bonds, so a formally empty shell has one too.", "Energies are from the Fermi level, and states are counted down to −12 eV. A shell may have gaps between its marks, so its centre is a mean and needn't be a level. Weight in a distant band can pull a mark far out, and the centre too.", "Densities of states are of both spins, and are converged to about 5%, except beside narrow peaks and in dips. Those at the Fermi level are averaged over about 0.1 eV, so beside a steep edge they take in its tail.", "The rest of the states lies in shells that aren't named, such as most elements' outer s, or in no orbital, as between the atoms. Most metals' empty p shells aren't projected on, so their neighbours' counts and shares take in part of that weight.", "These states are calculated without spin–orbit coupling, which would split Ir 5d.", "The remaining notes are on the crystal's structure and ground state.", "r²SCAN puts the magnetic metals Cr, Fe and Co too low in energy beside many of their compounds, so one that has been made can seem unstable, most of all where that element is among its competing phases.", "r²SCAN can give a metal moments that are too large, or that the real one lacks, and can choose the wrong order."], "structure": {"cell": {"a": 8.218, "b": 3.664, "c": 5.811, "beta": 134.43}, "sites": [["Co", "2a", 0, 0, 0], ["Co", "4i", 0.2032, 0, 0.5991], ["Ir", "4i", 0.4037, 0, 0.2041]], "relaxed_in": "r²SCAN", "starting_structure": "a calculated one from the Alexandria database"}, "values": {"filled_shells": {"Co 3d": {"electrons_per_atom": 7.7, "centre_eV": -2.92, "lower_mark_eV": -5.3, "upper_mark_eV": -0.8}, "Ir 5d": {"electrons_per_atom": 8.0, "centre_eV": -3.64, "lower_mark_eV": -6.1, "upper_mark_eV": -0.7}}, "states_at_the_fermi_level_per_eV_per_atom": 1.07, "mean_states_per_eV_per_atom_in_ranges_from_the_fermi_level": {"−1.5 to 0 eV": 1.14, "−0.3 to 0 eV": 1.07, "0 to 0.3 eV": 1.06, "0 to 1.5 eV": 1.11}, "shares_at_the_fermi_level_percent": {"Co 3d": 62, "Ir 5d": 32, "the rest": 6}, "states_at_the_fermi_level_per_eV_per_atom_of_its_element": {"Co 3d": 1.1, "Ir 5d": 0.86}}, "ground_state": {"method": "r²SCAN", "program": "our DFT code", "energy_above_hull_meV_per_atom": 68, "magnetic_order": "ferromagnetic"}, "notes_on_the_results": {"notes": ["Within 1.5 eV of the Fermi level the density of states, per eV and atom and averaged over about 0.1 eV, is highest (1.35) at the lower end of that range. Within 1.5 eV of the Fermi level it is lowest (0.93) at the upper end of that range."]}, "run_times": {"this_property": ["Our DFT code, r²SCAN single point with density of states (5 atoms, 11×11×11 k-mesh, 21×21×21 k-mesh for the density of states, spin-polarised): 87 s on 16 vCPUs (AMD EPYC)."]}}